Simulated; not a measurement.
{"formula": "InTaSe4", "space_group": "C2/m", "property": "relaxed structure and formation energy", "method": {"name": "r²SCAN+rVV10", "program": "dft", "known_error": "On layered crystals in our tests, it missed measured formation enthalpies by 0.08 eV per atom and volumes by 1.9% on average. Its competing phases and elements may have used any of our builds. Put on one zero, their energies agreed within 0.13 meV per atom in nine of ten, but about one magnetic run in fifty ended in another state."}, "notes": ["A learned potential took the relaxation's first steps, and DFT finished it. No distortion of lower symmetry was looked for, except any that an order of spins or orbitals brings, so the crystal may be unstable against one.", "The values with spin–orbit coupling rest on a further run, with no atom moved. All the others leave it out.", "The hull is built from a list of measured and predicted phases of these elements, in the same method. Most of those were relaxed by a learned potential and then loosely by DFT, which in a few left the potential's cell as it was.", "In our tests the cohesive energies of 22 transition metals missed by 0.4 eV per atom on average, and a compound carries its elements' errors in proportion.", "A label such as Se1 counts that element's sites, in the structure's order.", "The formation energy is relative to fcc In, bcc Ta and trigonal Se.", "Our list of phases has no other structure of this formula, so none was compared."], "caution": "Some of these results are doubtful; see the notes after them.", "structure": {"cell": {"a": 13.752, "b": 3.683, "c": 6.731, "beta": 118.26}, "sites": [["In", "2a", 0, 0, 0], ["Ta", "2d", 0, 0.5, 0.5], ["Se", "4i", 0.129, 0, 0.4858], ["Se", "4i", 0.3765, 0, 0.0627]], "relaxed_in": "r²SCAN+rVV10", "before_relaxation": {"source": "a calculated one from the Alexandria database", "space_group": "C2/m", "cell": {"a": 14.71, "b": 3.692, "c": 6.845, "beta": 116.62}, "sites": [["In", "2a", 0, 0, 0], ["Ta", "2d", 0, 0.5, 0.5], ["Se", "4i", 0.12, 0, 0.4774], ["Se", "4i", 0.3848, 0, 0.0742]]}}, "values": {"formation_energy_eV_per_atom": -0.695, "energy_above_hull_meV_per_atom": 74, "cohesive_energy_eV_per_atom": 4.33, "band_gap_eV": 0.0, "states_at_fermi_level_per_eV_per_atom": 0.03, "unenhanced_sommerfeld_coefficient_mJ_per_K2_per_mol_of_atoms": 0.08, "density_g_per_cm3": 6.77, "volume_Å3_per_atom": 25.02, "magnetic_order": "none", "formation_energy_with_spin_orbit_eV_per_atom": -0.695, "band_gap_with_spin_orbit_eV": 0.0, "states_at_fermi_level_with_spin_orbit_per_eV_per_atom": 0.04, "dimensions_of_bonding": 2, "is_polar": false, "nearest_neighbours_Å": {"Ta–Se": 2.59, "In–Se": 2.67}, "neighbours": {"In": "6 Se (4 at 2.67 and 2 at 2.89 Å) [InSe₆ octahedron, angles 85 to 95°]", "Ta": "6 Se (4 at 2.59 and 2 at 2.61 Å) [TaSe₆ octahedron]", "Se1": "2 Ta at 2.59 Å (91° apart) and 1 In at 2.89 Å", "Se2": "1 Ta at 2.61 Å and 2 In at 2.67 Å"}, "shortest_distances_of_other_pairs_Å": {"In–In": 3.68, "Ta–Ta": 3.68, "In–Ta": 3.84}, "lowest_mixture_of_other_formulas": [{"formula": "In2Se3", "space_group": "I4_1/amd", "share_of_atoms": 0.417, "formation_energy_eV_per_atom": -0.674, "structure_is_by_analogy": true}, {"formula": "TaSe3", "space_group": "P2_1/m", "share_of_atoms": 0.333, "formation_energy_eV_per_atom": -0.762, "structure_is_from": "the Materials Project"}, {"formula": "TaSe2", "space_group": "P6_3/mmc", "share_of_atoms": 0.25, "formation_energy_eV_per_atom": -0.938, "structure_is_from": "the Materials Project"}], "energy_above_that_mixture_meV_per_atom": 74}, "notes_on_the_results": {"notes": ["The states at the Fermi level are averaged over about 0.1 eV. Its bands overlap so little that this average may be what gives it most of them, so they and the Sommerfeld coefficient are only rough.", "Through its 6 Se, In shares edges with 2 In and 4 Ta. Through its 6 Se, Ta shares edges with 4 In and 2 Ta.", "The strongest bonds, judged by their lengths, form layers, and the shortest contact between those is Se–Se at 3.67 Å.", "No lower state came from starting with parallel spins.", "It has no gap, as the valence and conduction bands overlap, by at least 0.03 eV.", "With spin–orbit coupling it has no gap, as the valence and conduction bands overlap by at least 0.03 eV. Without it there is none, as they overlap by at least 0.03 eV. The two overlaps come from different k-points, so a change in them needn't all be the coupling's.", "Its bands, in r²SCAN+rVV10, touch or overlap only slightly, and that functional can close a real gap."]}, "run_times": {"relaxation_and_ground_state": ["The learned potential PET-MAD, first guess at the structure, which DFT may not use (6 atoms): 15 s on 4 vCPUs (AMD EPYC).", "r²SCAN+rVV10 single point, 2 runs (6 atoms): 18 s (60 k-points, spin-polarised) and 20 s (240 k-points, light settings) on 4 vCPUs (Intel Xeon).", "r²SCAN+rVV10 single point, 2 runs (6 atoms, 240 k-points, spin-polarised, light settings): 5 to 9 s each on 16 vCPUs.", "r²SCAN+rVV10 relaxation, 3 runs (6 atoms): from 6 s (240 k-points, 4 steps) to 27 s (135 k-points, 9 steps) on 16 vCPUs, summing to 50 s.", "r²SCAN+rVV10 single point with band energies, 2 runs (6 atoms, 288 k-points): 8 s (bands at 433 k-points) and 14 s (bands at 1,431 k-points) on 16 vCPUs (AMD EPYC).", "r²SCAN+rVV10 single point with band energies, 2 runs (6 atoms, 288 k-points): 26 s (bands at 11 k-points) and 27 s (bands at 43 k-points) on 4 vCPUs (Intel Xeon).", "r²SCAN+rVV10 single point with density of states (6 atoms, 135 k-points, 1,080-point k-mesh for the density of states): 20 s on 16 vCPUs (Intel Xeon).", "r²SCAN+rVV10+SOC single point with density of states (6 atoms, 135 k-points, 1,080-point k-mesh for the density of states): 68 s on 16 vCPUs (AMD EPYC).", "r²SCAN+rVV10+SOC single point with band energies (6 atoms, 135 k-points, bands at 10 k-points): 16 s on 16 vCPUs (Intel Xeon).", "Together these used 58 vCPU-minutes."]}}